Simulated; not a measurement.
{"formula": "BaAu2SiS4", "space_group": "I222", "property": "dielectric response", "method": {"name": "r²SCAN perturbation theory for the field, and r²SCAN+rVV10 finite displacements for the vibrations, at 0 K", "program": "dft", "known_error": "In our tests against measurements, in r²SCAN, electronic permittivities over 5, in transition metals' compounds, were typically 16% too high (12 crystals), and static ones under 20 in those compounds were 13% off (10, mostly measured at room temperature)."}, "notes": ["In our tests on crystals that have gaps under 1.5 eV and no Pb or Bi, the electronic permittivity was up to 40% off.", "The indices and the reflectance, at normal incidence, hold well below the gap and above the vibrations, and the polarisability is by Clausius and Mossotti's relation. A single permittivity is a mean over directions, and the single index and the reflectance follow from the mean electronic permittivity. The principal indices are listed lowest first, and the birefringence is their spread.", "Tensors have x along a and y in the plane of a and b, and a Born tensor is that of the atom at its site's listed position, with a row for each direction of the field.", "The listed frequencies are harmonic, at Γ and transverse, with each degenerate set given once. Stability away from Γ wasn't calculated.", "The static permittivity is for a cell that keeps its shape, so it leaves out any part from a piezoelectric strain.", "The values leave out spin–orbit coupling.", "The remaining notes are on the crystal's structure and ground state.", "The gap in r²SCAN+rVV10 is typically 20 to 30% too narrow, by our tests."], "values": {"static_permittivity": 11.4, "electronic_permittivity": 5.96, "ionic_permittivity": 5.48, "refractive_index": 2.44, "principal_refractive_indices": [2.362, 2.397, 2.56], "birefringence": 0.198, "reflectance_below_the_gap": 0.175, "electronic_polarisability_Å3_per_formula_unit": 28.5, "static_permittivity_tensor": [[12.4, 0, 0], [0, 12.9, 0], [0, 0, 9.04]], "electronic_permittivity_tensor": [[6.56, 0, 0], [0, 5.75, 0], [0, 0, 5.58]], "born_charges_e": [{"site": "Ba", "mean": 2.93, "tensor": [[2.29, 0, 0], [0, 3.03, 0], [0, 0, 3.46]]}, {"site": "Au", "mean": 0.44, "tensor": [[0.7, -0.07, 0], [-0.13, 0.59, 0], [0, 0, 0.02]]}, {"site": "Si", "mean": 2.74, "tensor": [[3.53, 0, 0], [0, 1.76, 0], [0, 0, 2.94]]}, {"site": "S", "mean": -1.64, "tensor": [[-1.8, -0.54, -0.34], [-0.28, -1.5, -0.3], [0, -0.27, -1.61]]}], "infrared_active_frequencies_cm-1": [38, 41, 53, 70, 76, 113, 142, 152, 169, 210, 243, 309, 322, 340, 478, 497, 507], "permittivity_that_each_adds": [1.28, 1.47, 0.07, 0.31, 0.14, 0.62, 0.51, 0.2, 0.03, 0.0, 0.15, 0.02, 0.11, 0.03, 0.27, 0.16, 0.1], "other_optical_frequencies_cm-1": [91, 201, 317, 375], "highest_polar_longitudinal_frequency_cm-1": 520}, "structure": {"cell": {"a": 6.27, "b": 7.654, "c": 7.998}, "sites": [["Ba", "2a", 0, 0, 0], ["Au", "4j", 0, 0.5, 0.1807], ["Si", "2c", 0, 0, 0.5], ["S", "8k", 0.1894, 0.1667, 0.6567]], "relaxed_in": "r²SCAN+rVV10", "starting_structure": "a calculated one, made by putting other elements into a structure from the Materials Project or the Crystallography Open Database and relaxing it with the learned potential PET-OMat"}, "ground_state": {"method": "r²SCAN+rVV10", "program": "dft", "energy_above_hull_meV_per_atom": 29, "magnetic_order": "none"}, "notes_on_the_results": {"notes": ["Of the 5.48 that the ions add to the mean permittivity, 1.47 comes from the vibration at 41 cm⁻¹ (kinetic energy 64% Ba, 25% Au and 10% S), 1.28 from that at 38 cm⁻¹ (49% Ba, 36% Au and 14% S) and 0.62 from that at 113 cm⁻¹ (53% S, 24% Si, 12% Au and 11% Ba). The polar vibrations' mean frequency, weighted by what each adds and taken over inverse squares, is 53 cm⁻¹.", "The lowest optical vibration's kinetic energy is 49% Ba, 36% Au and 14% S, and the highest one's 65% Si and 35% S."]}, "run_times": {"this_property": ["r²SCAN+rVV10 finite-difference Γ-point phonons with their ground state (8 atoms, 96 k-points): 76 s on 16 vCPUs (Intel Xeon).", "r²SCAN DFPT permittivity and Born charges with their ground state (8 atoms, 96 k-points, further k-points of its own for the field's response): 19 s on 16 vCPUs (AMD EPYC).", "Together these used 25 vCPU-minutes."]}}